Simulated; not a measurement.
{"material": "Hf0.5Zr0.5O2 with Yb on 18.8% of the cation sites and compensating vacancies on 4.69% of the O sites, stress-free", "series": ["Hf0.5Zr0.5O2 with 6 X on cation sites and 3 anion vacancies, in a cell of 32 formula units, stress-free: the element X changes", "Hf0.5Zr0.5O2 with 2n Yb on cation sites and n anion vacancies, in a cell of 32 formula units, stress-free: the number n changes", "Fluorite oxides with 6 Yb on cation sites and 3 anion vacancies, in a cell of 32 formula units, stress-free: the host changes"], "method": "Plane-wave PAW DFT in our DFT code, with static nuclei, in a neutral periodic cell of 32 formula units, Hf13Zr13Yb6O61. Structures were searched with the learned potential PET-MAD, which also proposed the steps, and relaxed on r²SCAN+rVV10's forces at the k-point (¼, ¼, ¼). Values in r²SCAN, PBEsol and LDA are each relaxed again in that functional, on its own lattice, and HSE06's are single points on the r²SCAN+rVV10 structures. Energies, gaps and charges are taken on four k-points that include Γ, after a search for lower electronic states, which also tries spin in the main method, and in the others if the gap is narrow. A gap is between the last filled and the first empty level there, a defect's included. The smooth cutoff is centred at 570 eV, or 510 eV in HSE06. The cell's edges are free and its angles held, but for the monoclinic phase's own. The polar phase's long axis is a, its polar and spacer layers alternate along b, and its polar axis is c. Space groups are those of the pure oxides. Each phase was tested for a plateau by relaxing its atoms further, towards 0.001 eV/Å, and then its cell if they moved, and any fall of over 0.5 meV per formula unit was kept. The cations are in one fixed quasi-random arrangement. The 4f shell of Yb is held in the core. Coordinations are Hoppe's effective ones, with their weighted bond lengths. PET-MAD tried each compensating vacancy or guest anion on each site in turn, separately in each stress-free phase. With several such vacancies that reaches only a few of their arrangements, so a phase's lowest one may lie several to tens of meV per formula unit under the one that is given. The search for the tetragonal phase leans against forms in which Hf and Zr lose their eighth bond, and of two searches for a sevenfold phase, one that keeps it whole is preferred to one that half collapses. Two cells' levels are lined up by the mean electrostatic potential at their O atoms. There is no vibrational, surface or interface energy.", "known_errors": ["The checks against measurements give mean differences, for r²SCAN+rVV10 unless another method is named. Our marks were set beforehand. A value's is in brackets, and changes between compositions or stresses have to be within 50% of their size, with 80% going the right way.", "The polar phase's lattice constants, against measured ones of HfO2 with Ce, Y or Zr and of ZrO2: 0.6% off on 16 values (mark 1%). This met our marks.", "The HSE06 gap, against a film of Hf0.5Zr0.5O2: 6% too high on 1 value (mark 10%). This met our marks.", "The tetragonal phase's energy over the monoclinic's at 0 K, against the heats of that change in hot HfO2 and ZrO2: 28% too high on 2 values (mark 30%); the change is 98% off. This missed our marks.", "Whether the dopants with which one lab found a high remanent polarisation (Y, La, Sr, Ba, Nd, Sm and Er) favour polar over monoclinic HfO2, at 6.25%, more than those with a low one (Al, Ga, In, Mg, Co and Ni): 42 of 42 pairs go the right way. This met our marks. The order within either group wasn't tested.", "Which way HfO2's phases move with more Y, Sr, Ba, Mg or Ce, against experiment: 5 of 6 go the right way. This met our marks. The wrong one is Mg's.", "Other dopants weren't checked, nor the effects of vacancies or strain.", "VASP's r²SCAN+rVV10 differs by 6% on 23 energies (of 36 meV per formula unit on average).", "In undoped crystals, on 33 energies (of 47 meV per formula unit on average), the differences from the RPA are 6% for r²SCAN+rVV10, 33% for r²SCAN, 13% for PBEsol, 35% for LDA and 50% for HSE06.", "A doped cell's stress-free phases are searched twice, the second time harder. So a lower form may remain.", "Another quasi-random arrangement of the dopants changed 84 energies between phases by 24% on average, and 28 meV per formula unit at most."], "doubts": ["Some of these results are doubtful; see the notes after them."], "energy_over_the_polar_phase_meV_per_formula_unit": {"monoclinic (P2₁/c)": {"r²SCAN+rVV10": -12.2, "r²SCAN": -28.5, "PBEsol": -25.3, "LDA": -9.6, "HSE06": -37.8, "methods_agree_on_the_sign": "yes"}, "antipolar orthorhombic (Pbca)": {"r²SCAN+rVV10": -6.2, "r²SCAN": -4.3, "PBEsol": -3.4, "HSE06": -0.8, "methods_agree_on_the_sign": "too close to tell among these, but there is no value in LDA"}, "tetragonal (P4₂/nmc)": {"r²SCAN+rVV10": -49.6, "r²SCAN": -42.1, "PBEsol": -45.8, "LDA": -62.3, "HSE06": -43.5, "methods_agree_on_the_sign": "yes"}}, "lowest_of_these": {"r²SCAN+rVV10": "tetragonal", "r²SCAN": "tetragonal", "PBEsol": "tetragonal", "LDA": "tetragonal", "HSE06": "tetragonal"}, "r²SCAN+rVV10_over_the_polar_phase_in_two_other_quasi_random_arrangements_searched_once_meV_per_formula_unit": ["no polar phase was found", {"monoclinic": -16.9, "antipolar": -22.3, "tetragonal": -62.9}], "changes": {"from": "Hf0.5Zr0.5O2, stress-free", "the monoclinic (P2₁/c) phase's energy over the polar phase's, in meV per formula unit": {"r²SCAN+rVV10": 26.7, "r²SCAN": 27.2, "PBEsol": 31.1, "LDA": 34.6, "HSE06": 27.8, "methods_agree_on_the_sign": "yes"}, "the antipolar orthorhombic (Pbca) phase's energy over the polar phase's, in meV per formula unit": {"r²SCAN+rVV10": 10.6, "r²SCAN": 8.7, "PBEsol": 10.6, "HSE06": 9.7, "methods_agree_on_the_sign": "yes among these, but there is no value in LDA"}, "the tetragonal (P4₂/nmc) phase's energy over the polar phase's, in meV per formula unit": {"r²SCAN+rVV10": -103.5, "r²SCAN": -98.5, "PBEsol": -96.3, "LDA": -101.5, "HSE06": -97.7, "methods_agree_on_the_sign": "yes"}, "the polar phase's gap, in eV": {"r²SCAN+rVV10": -0.77, "r²SCAN": -0.72, "PBEsol": -0.64, "LDA": -0.7, "HSE06": -0.83, "methods_agree_on_the_sign": "yes"}, "the polar phase's last filled and first empty levels, in eV": {"HSE06": [0.01, -0.82]}}, "phases": {"polar orthorhombic (Pca2₁)": {"search": "PET-MAD relaxed 515 starts, of which 143 kept this phase, and r²SCAN+rVV10 refined 11.", "r²SCAN+rVV10": {"a_b_c_A": [5.24, 5.084, 5.125], "volume_per_cation_site_A3": 34.13, "by_element": {"Yb": {"coordination": 6.7, "bond_A": 2.272, "bader_charge_e": 2.22}, "Hf": {"coordination": 6.5, "bond_A": 2.125, "bader_charge_e": 2.72}, "Zr": {"coordination": 6.5, "bond_A": 2.136, "bader_charge_e": 2.68}, "O": {"coordination": 3.4, "bond_A": 2.15, "bader_charge_e": -1.37}}, "mean_anion_shifts_from_fluorite_A": {"tetragonal_along_a": 0.266, "polar_along_c": 0.189, "antipolar_along_c": 0.181}, "rms_shift_from_the_pure_phase_A": 0.27}, "r²SCAN": {"a_b_c_A": [5.256, 5.095, 5.138]}, "PBEsol": {"a_b_c_A": [5.231, 5.078, 5.119]}, "LDA": {"a_b_c_A": [5.18, 5.04, 5.077]}, "gap_eV": {"r²SCAN+rVV10": 3.81, "r²SCAN": 3.86, "PBEsol": 3.39, "LDA": 3.35, "HSE06": 4.89}, "lowest_sites_found": [{"what": "anion vacancy", "bonded_sites": ["Yb", "Yb", "Zr"], "nearest_dopant_A": 2.0, "nearest_vacancy_A": 5.8}, {"what": "anion vacancy", "bonded_sites": ["Hf", "Hf", "Zr"], "nearest_dopant_A": 3.5, "nearest_vacancy_A": 2.7}, {"what": "anion vacancy", "bonded_sites": ["Zr", "Zr", "Zr"], "nearest_dopant_A": 4.2, "nearest_vacancy_A": 2.7}]}, "monoclinic (P2₁/c)": {"search": "PET-MAD relaxed 211 starts, of which 210 kept this phase, and r²SCAN+rVV10 refined 18.", "r²SCAN+rVV10": {"a_b_c_A": [5.32, 5.179, 5.186], "angles_deg": [90.0, 90.0, 98.4], "volume_per_cation_site_A3": 35.33, "by_element": {"Yb": {"coordination": 6.5, "bond_A": 2.246, "bader_charge_e": 2.21}, "Hf": {"coordination": 6.3, "bond_A": 2.113, "bader_charge_e": 2.71}, "Zr": {"coordination": 6.4, "bond_A": 2.132, "bader_charge_e": 2.67}, "O": {"coordination": 3.4, "bond_A": 2.141, "bader_charge_e": -1.36}}}, "r²SCAN": {"a_b_c_A": [5.339, 5.194, 5.2], "angles_deg": [90.0, 90.0, 98.7]}, "PBEsol": {"a_b_c_A": [5.316, 5.176, 5.187], "angles_deg": [90.0, 90.0, 98.9]}, "LDA": {"a_b_c_A": [5.264, 5.132, 5.143], "angles_deg": [90.0, 90.0, 98.7]}, "gap_eV": {"r²SCAN+rVV10": 4.1, "r²SCAN": 4.15, "PBEsol": 3.66, "LDA": 3.63, "HSE06": 5.23}, "last_filled_and_first_empty_levels'_shifts_from_the_polar_phase_eV": {"HSE06": [-0.01, 0.33]}, "lowest_sites_found": [{"what": "anion vacancy", "bonded_sites": ["Hf", "Yb", "Zr"], "nearest_dopant_A": 2.1, "nearest_vacancy_A": 2.9}, {"what": "anion vacancy", "bonded_sites": ["Hf", "Yb", "Zr"], "nearest_dopant_A": 2.0, "nearest_vacancy_A": 2.9}, {"what": "anion vacancy", "bonded_sites": ["Hf", "Hf", "Zr"], "nearest_dopant_A": 3.6, "nearest_vacancy_A": 5.5}]}, "antipolar orthorhombic (Pbca)": {"search": "PET-MAD relaxed 307 starts, of which 225 kept this phase, and r²SCAN+rVV10 refined 9.", "r²SCAN+rVV10": {"a_b_c_A": [5.211, 5.089, 5.13], "volume_per_cation_site_A3": 34.01, "by_element": {"Yb": {"coordination": 6.6, "bond_A": 2.247, "bader_charge_e": 2.21}, "Hf": {"coordination": 6.6, "bond_A": 2.125, "bader_charge_e": 2.72}, "Zr": {"coordination": 6.5, "bond_A": 2.142, "bader_charge_e": 2.68}, "O": {"coordination": 3.4, "bond_A": 2.151, "bader_charge_e": -1.37}}}, "r²SCAN": {"a_b_c_A": [5.224, 5.102, 5.144]}, "PBEsol": {"a_b_c_A": [5.203, 5.084, 5.123]}, "gap_eV": {"r²SCAN+rVV10": 4.18, "r²SCAN": 4.22, "PBEsol": 3.73, "HSE06": 5.3}, "last_filled_and_first_empty_levels'_shifts_from_the_polar_phase_eV": {"HSE06": [-0.01, 0.41]}, "lowest_sites_found": [{"what": "anion vacancy", "bonded_sites": ["Yb", "Zr", "Zr"], "nearest_dopant_A": 2.1, "nearest_vacancy_A": 3.0}, {"what": "anion vacancy", "bonded_sites": ["Yb", "Yb", "Zr"], "nearest_dopant_A": 2.0, "nearest_vacancy_A": 4.8}, {"what": "anion vacancy", "bonded_sites": ["Hf", "Hf", "Zr"], "nearest_dopant_A": 3.6, "nearest_vacancy_A": 3.0}]}, "tetragonal (P4₂/nmc)": {"search": "PET-MAD relaxed 227 starts, of which 227 kept this phase, and r²SCAN+rVV10 refined 18.", "r²SCAN+rVV10": {"a_b_c_A": [5.117, 5.11, 5.124], "volume_per_cation_site_A3": 33.5, "by_element": {"Yb": {"coordination": 7.5, "bond_A": 2.289, "bader_charge_e": 2.23}, "Hf": {"coordination": 6.7, "bond_A": 2.138, "bader_charge_e": 2.73}, "Zr": {"coordination": 6.9, "bond_A": 2.16, "bader_charge_e": 2.69}, "O": {"coordination": 3.6, "bond_A": 2.17, "bader_charge_e": -1.37}}, "rms_shift_from_the_pure_phase_A": 0.26, "share_of_Hf_and_Zr_with_eight_bonds_of_those_that_vacancies_allow": 0.8}, "r²SCAN": {"a_b_c_A": [5.14, 5.123, 5.14]}, "PBEsol": {"a_b_c_A": [5.11, 5.103, 5.116]}, "LDA": {"a_b_c_A": [5.063, 5.057, 5.066]}, "gap_eV": {"r²SCAN+rVV10": 4.38, "r²SCAN": 4.39, "PBEsol": 3.87, "LDA": 3.88, "HSE06": 5.54}, "last_filled_and_first_empty_levels'_shifts_from_the_polar_phase_eV": {"HSE06": [-0.05, 0.6]}, "note": "It's nearer to the cubic phase than to the tetragonal one, and that shift is from the cubic one.", "lowest_sites_found": [{"what": "anion vacancy", "bonded_sites": ["Hf", "Hf", "Yb", "Zr"], "nearest_dopant_A": 2.2, "nearest_vacancy_A": 5.7}, {"what": "anion vacancy", "bonded_sites": ["Hf", "Hf", "Zr", "Zr"], "nearest_dopant_A": 4.2, "nearest_vacancy_A": 5.7}, {"what": "anion vacancy", "bonded_sites": ["Hf", "Hf", "Yb", "Zr"], "nearest_dopant_A": 2.2, "nearest_vacancy_A": 5.7}]}, "non-polar orthorhombic (Pbcn)": {"search": "PET-MAD relaxed 523 starts, of which 32 kept this phase, and r²SCAN+rVV10 refined 3.", "not_found": "In r²SCAN+rVV10 it relaxed to a structure nearer to the tetragonal phase. It ended 0.28 Å rms from the pure tetragonal phase, with 2 atoms over 0.7 Å from its sites, and 17% of the way to the antipolar phase. That end lies at -1.9 meV per formula unit from the polar phase."}}, "r²SCAN+rVV10_structure_of_the_polar_phase": {"cell_A": [[10.48, 0.0, 0.0], [0.0, 10.167, 0.0], [0.0, 0.0, 10.25]], "fractional_positions": {"Yb": "0.0161 0.0014 0.9960; 0.2367 0.5248 0.2732; 0.5145 0.2384 0.2680; 0.5002 0.5134 0.5003; 0.4952 0.7442 0.7491; 0.7332 0.5050 0.2521", "Hf": "0.0184 0.0125 0.4856; 0.9819 0.2397 0.7437; 0.0035 0.5085 0.5026; 0.9802 0.7426 0.2463; 0.2622 0.2527 0.4931; 0.2399 0.7506 0.5183; 0.4891 0.2504 0.7612; 0.5165 0.5060 0.9964; 0.4913 0.7365 0.2316; 0.7379 0.0047 0.7484; 0.7680 0.2391 0.9956; 0.7656 0.2354 0.4952; 0.7669 0.7319 0.9903", "Zr": "0.9858 0.2493 0.2408; 0.0166 0.5016 0.0042; 0.9886 0.7395 0.7568; 0.2369 0.0136 0.2437; 0.2334 0.0100 0.7382; 0.2583 0.2301 0.9831; 0.2341 0.5071 0.7507; 0.2643 0.7375 0.9986; 0.5101 0.0075 0.0087; 0.5005 0.0215 0.5242; 0.7561 0.0077 0.2392; 0.7342 0.4994 0.7492; 0.7639 0.7378 0.5158", "O": "0.1388 0.1466 0.1195; 0.1201 0.1526 0.3696; 0.1307 0.1409 0.6151; 0.1203 0.1417 0.8600; 0.0913 0.4025 0.1720; 0.1606 0.4119 0.4429; 0.0603 0.4064 0.6808; 0.1827 0.4023 0.9260; 0.1300 0.6558 0.1302; 0.1027 0.6541 0.3879; 0.1260 0.6368 0.6329; 0.1150 0.6338 0.8818; 0.0721 0.9095 0.1845; 0.1826 0.9128 0.4149; 0.0891 0.8879 0.6439; 0.1803 0.8895 0.8928; 0.3842 0.1321 0.1244; 0.3710 0.1001 0.3847; 0.3835 0.1329 0.6313; 0.3642 0.0975 0.8725; 0.3839 0.3698 0.3765; 0.3204 0.3538 0.6628; 0.4224 0.3416 0.9266; 0.3837 0.6011 0.1252; 0.3625 0.6757 0.3796; 0.3654 0.6220 0.6274; 0.3655 0.6057 0.8773; 0.3306 0.8558 0.1663; 0.3565 0.8842 0.6252; 0.4302 0.8451 0.9310; 0.6489 0.1347 0.1242; 0.6343 0.0940 0.3902; 0.6276 0.1403 0.6337; 0.6105 0.1339 0.8785; 0.5627 0.4063 0.1578; 0.6488 0.3684 0.4097; 0.5659 0.4038 0.6772; 0.6742 0.3923 0.9150; 0.6293 0.6485 0.1172; 0.6138 0.6716 0.3770; 0.6392 0.6278 0.6251; 0.6235 0.6314 0.8746; 0.5737 0.9115 0.1917; 0.6132 0.8826 0.6026; 0.6722 0.8937 0.9038; 0.8879 0.1099 0.1220; 0.8743 0.1175 0.3674; 0.8848 0.0988 0.6166; 0.8603 0.1064 0.8653; 0.8313 0.3464 0.1555; 0.9124 0.3539 0.4143; 0.8168 0.3354 0.6643; 0.9337 0.3358 0.9182; 0.8873 0.6098 0.1236; 0.8642 0.6161 0.3836; 0.8807 0.6094 0.6297; 0.8678 0.5954 0.8751; 0.8202 0.8424 0.1585; 0.8934 0.8690 0.4089; 0.8346 0.8447 0.6798; 0.9262 0.8313 0.9208"}}, "notes_on_the_results": {"doubts": ["The cell that is listed as the polar phase is strongly distorted, and lies 33% of the way to the tetragonal phase. The other energies count from it.", "The cell that is listed as the monoclinic phase is strongly distorted, and lies 25% of the way to the tetragonal phase.", "Of two searches for the stress-free antipolar phase, before any neutral vacancy was added, the less distorted cell was kept, which lay 21% of the way to another phase or variant. The other, at 28%, was 29 meV per formula unit lower in r²SCAN+rVV10.", "In LDA, the antipolar phase distorted past our own limits for counting it as that phase. It ended 0.32 Å rms from the pure antipolar phase, with 6 atoms over 0.7 Å from its sites, and 37% of the way to the cubic phase.", "Of the Hf and Zr that could have eight bonds in the tetragonal cell, fewer keep them in r²SCAN (55%) than in r²SCAN+rVV10 (80%). So that cell has distorted there, and part of the difference between the functionals is one of structure."]}, "run_times": ["one phase's search with PET-MAD, and its r²SCAN+rVV10 relaxations in our DFT code, 20 runs (93 atoms): 999 to 8,938 s each on 8 vCPUs (AMD EPYC, Intel Xeon).", "tighter r²SCAN+rVV10 relaxations of the phases in our DFT code, 11 runs (93 atoms): 65 to 281 s each on 8 vCPUs (AMD EPYC, Intel Xeon).", "r²SCAN+rVV10 single points in our DFT code, with a search for lower electronic states and Bader charges (93 atoms): 665 s on 16 vCPUs (AMD EPYC).", "the phases, bands and saddle relaxed again in r²SCAN, in our DFT code, with steps from PET-MAD (93 atoms): 208 s on 8 vCPUs (AMD EPYC).", "tighter r²SCAN relaxations of the phases in our DFT code (93 atoms): 316 s on 8 vCPUs (AMD EPYC).", "r²SCAN single points in our DFT code, with a search for lower electronic states (93 atoms): 157 s on 16 vCPUs (AMD EPYC).", "the phases, bands and saddle relaxed again in PBEsol, in our DFT code, with steps from PET-MAD (93 atoms): 167 s on 8 vCPUs (AMD EPYC).", "tighter PBEsol relaxations of the phases in our DFT code (93 atoms): 374 s on 8 vCPUs (Intel Xeon).", "PBEsol single points in our DFT code, with a search for lower electronic states (93 atoms): 142 s on 16 vCPUs (AMD EPYC).", "the phases, bands and saddle relaxed again in LDA, in our DFT code, with steps from PET-MAD (93 atoms): 244 s on 8 vCPUs (AMD EPYC).", "tighter LDA relaxations of the phases in our DFT code (93 atoms): 187 s on 8 vCPUs (AMD EPYC).", "LDA single points in our DFT code, with a search for lower electronic states (93 atoms): 161 s on 16 vCPUs (AMD EPYC).", "HSE06 single points in our DFT code, with a search for lower electronic states (93 atoms): 50 s on one H200.", "r²SCAN+rVV10 single points in our DFT code, with a search for lower electronic states (93 atoms): 108 s on 16 vCPUs (AMD EPYC)."]}